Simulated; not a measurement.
{"formula": "CaIn2Cl6", "space_group": "C2/c", "property": "electric field gradients and quadrupole couplings", "method": {"name": "r²SCAN+rVV10", "program": "dft", "known_error": "In our tests on 74 crystals, 83 quadrupole couplings of various elements lay typically 10% from the measured ones, and within 25% four times in five, though small ones can be far off."}, "notes": ["The gradients are for atoms at rest. Vzz is the tensor's principal value of largest size. A coupling is the size of eQVzz/h, for the isotope's tabulated quadrupole moment Q (Stone, IAEA, INDC(NDS)-0833, 2021). A site's number counts its element's sites in the structure's order.", "Spin–orbit coupling is left out, which can move the gradients at and beside In. In our tests it moved some heavy elements' by next to nothing, and Bi's in Bi₂Se₃ by over half.", "The remaining notes are on the crystal's structure and ground state.", "The gap of a halide in r²SCAN+rVV10 is typically 25 to 35% too narrow, by our tests."], "structure": {"cell": {"a": 9.16, "b": 11.627, "c": 11.719, "beta": 111.48}, "sites": [["Ca", "4e", 0, 0.0855, 0.25], ["In", "8f", 0.1235, 0.4328, 0.2118], ["Cl", "8f", 0.1092, 0.0799, 0.6377], ["Cl", "8f", 0.1128, 0.2387, 0.1254], ["Cl", "8f", 0.196, 0.4384, 0.5767]], "relaxed_in": "r²SCAN+rVV10", "starting_structure": "a calculated one from the Alexandria database"}, "values": {"sites": {"Ca": {"Vzz_1e21_V_per_m2": 1.51, "asymmetry": 0.57, "isotope": "43Ca", "quadrupole_coupling_size_MHz": 1.49, "highest_NQR_line_MHz": 0.308}, "In": {"Vzz_1e21_V_per_m2": -16.5, "asymmetry": 0.23, "isotope": "115In", "quadrupole_coupling_size_MHz": 308, "highest_NQR_line_MHz": 51.1}, "Cl1": {"Vzz_1e21_V_per_m2": 12.5, "asymmetry": 0.43, "Vzz_axis": "towards a neighbouring In", "isotope": "35Cl", "quadrupole_coupling_size_MHz": 24.6, "highest_NQR_line_MHz": 12.7}, "Cl2": {"Vzz_1e21_V_per_m2": 11.8, "asymmetry": 0.46, "Vzz_axis": "towards a neighbouring In", "isotope": "35Cl", "quadrupole_coupling_size_MHz": 23.3, "highest_NQR_line_MHz": 12.0}, "Cl3": {"Vzz_1e21_V_per_m2": 12.6, "asymmetry": 0.5, "Vzz_axis": "towards a neighbouring In", "isotope": "35Cl", "quadrupole_coupling_size_MHz": 24.9, "highest_NQR_line_MHz": 12.9}}}, "ground_state": {"method": "r²SCAN+rVV10", "program": "dft", "energy_above_hull_meV_per_atom": 61, "magnetic_order": "none"}, "notes_on_the_results": {"notes": ["By Löwdin's projections, Cl1's p orbital along the axis of Vzz holds 1.67 electrons, and the two across it 1.89 each on average; Cl2's p orbital along the axis of Vzz holds 1.68 electrons, and the two across it 1.89 each on average; Cl3's p orbital along the axis of Vzz holds 1.67 electrons, and the two across it 1.89 each on average. These counts move charge from anions to cations, so they compare only between sites with like neighbours, and to about 0.03 electron. In our tests such counts followed large changes of a gradient, but not always those of about 10%."]}, "run_times": {"this_property": ["r²SCAN+rVV10 single point with electric field gradients (18 atoms, 100 k-points): 16 s on 16 vCPUs (Intel Xeon).", "r²SCAN+rVV10 single point (18 atoms, 100 k-points): 23 s on 16 vCPUs (Intel Xeon).", "Together these used 10 vCPU-minutes."]}}